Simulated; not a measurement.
{"formula": "Nb4C3", "space_group": "R3m", "property": "optical response and colour of a metal", "method": {"name": "r²SCAN", "program": "dft", "known_error": "In our tests on 21 metals, its reflectance near 633 nm missed the measured one by 4 percentage points in the median, but by 19 to 28 in copper, TiN and AuAl₂, and in an earlier test by 38 in VN."}, "notes": ["The spectrum is that of independent particles, without local fields or spin–orbit coupling. The free electrons' damping isn't calculated, but taken as 0.1 eV. The transitions between bands are smeared by 0.1 eV, and their lifetimes, which would smooth peaks and dips, are left out.", "A reflectance is a flat surface's at normal incidence, and the colour is that of its mirror reflection in daylight. They and ε are means over polarisations. The film is free-standing and has that mean ε, and the sunlight is AM1.5G. The sphere is far smaller than the wavelength, and a value for a range is a mean over photon energy.", "The lowest plasmon is taken as the first energy at which ε₁ rises through zero with an ε₂ under 2, or under 5 if that zero is sharp. The strongest peak of energy loss can lie far higher. Over 8 eV ε₁ often grazes zero, so the plasmon can be many eV wide, and another zero could have counted. Its energy hasn't been tested against measurement."], "caution": "The crystal's structure or ground state is in some doubt; see the notes after the results.", "values": {"unscreened_plasma_energy_of_free_electrons_eV": 2.55, "least_unscreened_plasma_energy_over_polarisations_eV": 2.22, "polarisation_of_plasmon_and_onset": "across c", "lowest_plasmon_eV": 22.87, "interband_onset_eV": null, "reflectance_percent": {"450 nm": 47, "550 nm": 52, "633 nm": 56, "650 nm": 57}, "permittivity_at_633_nm": {"ε1": 0.48, "ε2": 24}, "interband_ε2": {"0.5 eV": 80, "0.75 eV": 51, "1 eV": 39, "1.25 eV": 36, "1.5 eV": 36, "2 eV": 23, "3 eV": 15, "5 eV": 13}, "colour_CIELAB": {"L*": 78, "a*": 1, "b*": 5, "C*": 5}, "sunlight_absorbed_by_an_opaque_piece_percent": 43, "daylight_through_a_10_nm_film_percent": 22, "width_of_hyperbolic_range_eV": 0.0, "absorption_of_a_small_sphere_in_water_um2_per_um3": {"400 to 700 nm": 13, "700 to 1350 nm": 3.7}, "mean_interband_ε2_from_800_to_2500_nm": 46}, "structure": {"cell": {"a": 3.14, "c": 30.751}, "sites": [["Nb", "3a", 0, 0, 0], ["Nb", "3a", 0, 0, 0.1646], ["Nb", "3a", 0, 0, 0.416], ["Nb", "3a", 0, 0, 0.5853], ["C", "3a", 0, 0, 0.2939], ["C", "3a", 0, 0, 0.7867], ["C", "3a", 0, 0, 0.8756]], "relaxed_in": "r²SCAN", "starting_structure": "a calculated one from the Materials Project"}, "ground_state": {"method": "r²SCAN", "program": "dft", "energy_above_hull_meV_per_atom": 84, "magnetic_order": "none"}, "notes_on_the_results": {"notes": ["The free electrons' plasma energy is 2.55 eV (2.7 across c and 2.2 along c). The plasmon is given for light polarised across c, where the crystal conducts best. That polarisation's ε₁ first rises through zero at 0.28 eV, but with an ε₂ of 96 that is too damped to count as a plasmon. The lowest zero that is sharp, or has little loss, is the plasmon at 22.87 eV.", "Up to 8 eV, the mean ε₂ of the transitions between bands has a local peak of 80 at 0.5 eV. For light polarised across c, the ε₂ of the transitions between bands is already over 1 at 0.3 eV, the lowest energy that is looked at, so no onset is given. A clear window, in which it stays under 1 just above the plasmon, is looked for only where the plasmon lies under 5 eV.", "At 633 nm, by axis, ε is 1.6 + 26i across c and −1.8 + 19i along c. Depending on the polarisation, it reflects 57% across c and 55% along c, a contrast of 2 points.", "The absorption of a small sphere of it in water has no strong, clear peak between 0.5 and 5 eV, but rises to 38 μm² per μm³ by 5 eV. The sphere's plasmon needs ε₁ near −3.5 and a small ε₂.", "From 1.42 eV to 2.15 eV, ε₁ is negative for one polarisation and positive for another, and that is the widest of several such stretches. But to count as hyperbolic it has to be larger in size than ε₂ in both, and no such range is 0.05 eV wide. Within that stretch it comes nearest at 1.58 eV, where ε is 10 + 35i across c and −9.9 + 35i along c.", "The remaining notes are on the crystal's structure and ground state.", "Another structure of this formula, one from the Materials Project in space group R-3m, lies 32 meV per atom below the crystal."]}, "run_times": {"this_property": ["r²SCAN single point with independent-particle optics (7 atoms, 784 k-points, 49 empty bands): 36 min on 4 vCPUs (AMD EPYC)."]}}